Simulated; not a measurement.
{"formula": "Zr5Co2Rh", "space_group": "I4/mcm", "property": "Bader charges", "method": {"name": "r²SCAN, with Bader's analysis of the density", "program": "our DFT code", "known_error": "In our tests on over 100 crystals, our DFT code's and VASP's mean charges of an element differed by 0.01 e in the median, and by about 0.3 e at most, in perchlorates, where our DFT code's match a calculation with all the electrons."}, "notes": ["Sites are numbered by element in the order of the structure's list, and are given only where an element's atoms differ by 0.05 e or more.", "A Bader charge is not an oxidation state: in a salt it's usually smaller, and in an alloy it also counts how the atoms share the space.", "Our own script averages the atoms' charges, and gives any maximum of the density on a bond between two like atoms of a non-metal or metalloid to those atoms.", "Electrons between the atoms, as in an electride, count as an atom's unless the density has a maximum there.", "The remaining notes are on the crystal's structure and ground state.", "r²SCAN puts the magnetic metals Cr, Fe and Co too low in energy beside many of their compounds, so one that has been made can seem unstable, most of all where that element is among its competing phases."], "structure": {"cell": {"a": 6.628, "c": 13.371}, "sites": [["Zr", "4c", 0, 0, 0], ["Zr", "16l", 0.1676, 0.6676, 0.1448], ["Co", "8h", 0.3694, 0.8694, 0], ["Rh", "4a", 0, 0, 0.25]], "relaxed_in": "r²SCAN", "starting_structure": "a calculated one from the Alexandria database"}, "values": {"mean_charges_e": {"Zr": 1.19, "Co": -1.73, "Rh": -2.51}, "charges_of_unlike_sites_e": {"Zr1": 1.1, "Zr2": 1.22}, "mean_basin_volumes_Å3": {"Zr": 16.1, "Co": 19.2, "Rh": 28.1}}, "ground_state": {"method": "r²SCAN", "program": "our DFT code", "energy_above_hull_meV_per_atom": 73, "magnetic_order": "none"}, "run_times": {"this_property": ["Our DFT code, r²SCAN single point with Bader charges (16 atoms, 392 k-points): 18 s on 16 vCPUs (AMD EPYC)."]}}